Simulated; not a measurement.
{"formula": "K6Po2Se", "space_group": "Immm", "property": "refractive index and optical absorption", "method": {"name": "r²SCAN+rVV10 by independent particles, moved to HSE06's gap, without excitons, local fields, phonons or spin–orbit coupling", "program": "dft", "known_error": "In our tests on 54 crystals with direct gaps over 1.2 eV, it missed the refractive index measured below the gap by 3% on average, while Abbe numbers were about a quarter too high, and absorption near the edge was often only half the measured."}, "notes": ["If p, d or f levels of Po form a band edge, spin–orbit coupling mixes them, which can shrink the spread between polarisations.", "The onsets share the error of HSE06's gap. We have no test against measurement on compounds of Po or At, and in our tests on 56 of Tl, Pb or Bi, HSE06 without spin–orbit coupling missed the measured gap by 0.5 eV on average, and was usually too wide.", "The remaining notes are on the crystal's structure and ground state.", "Nearly all the compounds of Po from which the hull is built are copies of like elements' compounds, so a missing competing phase is likelier than usual.", "Without spin–orbit coupling, the gap in r²SCAN+rVV10 of a compound of Pb, Bi or Po can be far wider than the real one, as it is in PbTe and Bi₂Te₃.", "With spin–orbit coupling a gap in r²SCAN+rVV10 is usually too narrow, so it needn't be nearer the real one than the gap without."], "caution": "Some of these results are doubtful; see the notes after them.", "structure": {"cell": {"a": 5.705, "b": 8.096, "c": 17.062}, "sites": [["K", "4g", 0, 0.2694, 0], ["K", "8l", 0, 0.2403, 0.3409], ["Po", "4i", 0, 0, 0.165], ["Se", "2c", 0.5, 0.5, 0]], "relaxed_in": "r²SCAN+rVV10", "starting_structure": "a guess, made by putting other elements into another crystal's structure, with its cell estimated from like compounds, by learned potentials and a fit to DFT's volumes"}, "values": {"refractive_index_at_long_wavelengths": 1.93, "electronic_permittivity": 3.74, "refractive_index_at_589_nm": 2.1, "birefringence_at_long_wavelengths": 0.003, "birefringence_at_589_nm": 0.003, "abbe_number": null, "onset_of_direct_absorption_at_1_per_μm_eV": 2.55, "onset_above_band_gap_eV": 0.17, "onset_of_direct_absorption_at_10_per_μm_eV": 3.28, "direct_absorption_at_589_nm_per_μm": 0, "efficiency_of_an_ideal_solar_cell_0.5_μm_thick_by_direct_absorption_percent": 11.7}, "ground_state": {"method": "r²SCAN+rVV10", "program": "dft", "energy_above_hull_meV_per_atom": 13, "magnetic_order": "none"}, "notes_on_the_results": {"notes": ["Every transition is moved up by 0.39 eV, which makes the least direct gap 2.41 eV, as in HSE06. The band gap in HSE06 is 2.38 eV, and without phonons nothing is absorbed between the two.", "The transition across r²SCAN+rVV10's least direct gap, at Γ, is allowed: its Kane energy 2|p|²/m is 1.10 eV, as a mean over polarisations (3.3 along a, 0.00 along b and 0.00 along c). That is summed over the 2 transitions within about 0.03 eV of the lowest.", "Some polarisation reaches 1 per μm at 2.45 eV, and at 2.60 eV all of them do, a spread of 0.16 eV. By axis, it is first reached at 2.45 eV along a, 2.60 eV along b and 2.57 eV along c.", "Up to 9 eV, the mean ε₂, smoothed by 0.1 eV, has peaks of 4.8 at 4.4 eV, 5.6 at 5.5 eV and 2.4 at 7.7 eV.", "The mean index rises by 0.2258 from 656 to 486 nm, for an Abbe number of 4.9, which doesn't count, since the crystal absorbs at or near those wavelengths.", "Sunlight (AM1.5G) offers 7.8 mA/cm² above the band gap of 2.38 eV, of which a film 500 nm thick on a mirror, with no reflection at its front, absorbs 6.1. With only the radiative loss of a perfect absorber with that gap, a film's efficiency would be 11.7%.", "Spin–orbit coupling, which is left out, narrows the least direct gap by 0.55 eV, and may move the onsets by as much. The absorption at 589 nm could then be much stronger. A solar cell's efficiency could be far from this one."]}, "run_times": {"this_property": ["HSE06 single point with band energies (9 atoms, 32 k-points, bands at 3 k-points): 43 s on 16 vCPUs (Intel Xeon).", "r²SCAN+rVV10 single point with independent-particle optics, 2 runs (9 atoms, 48 k-points): 41 s (1 k-point for the optics, 21 empty bands) and 5.6 min (66 empty bands, k·p interpolation between the k-points) on 4 vCPUs (Intel Xeon).", "Together these used 37 vCPU-minutes."]}}